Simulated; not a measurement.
{"formula": "Ag2CdSiSe4", "space_group": "I-42m", "property": "point defect", "of": {"defect": "Al on Si's site"}, "method": {"name": "r²SCAN+rVV10 supercell at one k-point, searched from several starting structures in PBEsol, corrected for its size, and set against HSE06's band edges", "program": "VASP 6.6.1, with our DFT code for the band edges and the permittivity, and pydefect 0.10.1 for the correction", "known_error": "Twenty-four acceptors' levels were 0.26 eV from measured ones on average, and mostly too deep; formation energies were 0.5 eV off for Schottky and Frenkel pairs, nearly all in halides, and a like calculation of neutral oxygen vacancies was 0.8 eV off."}, "notes": ["Charges from +1 to −1 were calculated, in a supercell of 48 atoms whose images lie 11.0 Å apart. There, at one mean-value k-point, away from Γ, VASP relaxed nine defect structures with PBEsol, and then, with r²SCAN+rVV10, the best at each charge that the defect held. A relaxation stops, often at its first step in the second functional, once it is predicted to gain under 4 meV more in the first or 8 meV in the second, and that gain is counted. One that runs out of steps may have up to 50 meV left. The size correction (after Kumagai and Oba) uses a static permittivity of 9.1 to 10.7 by axis.", "Only the nearest neighbours are listed, so longer bonds may be left out.", "The remaining notes are on the crystal's structure and ground state.", "Another structure of this formula, one from our own calculations in space group I-4, lies 12 meV per atom below the crystal.", "r²SCAN+rVV10 puts Cu's and Ag's filled d levels too high, so such a compound's gap is typically 0.6 to 1.1 eV too narrow, and can close."], "caution": "Some of these results are doubtful; see the notes after them.", "values": {"host_band_gap_eV": 1.4, "stable_charges": [0, -1], "further_charges_may_be_stable": true, "transition_levels": [{"charges": "0/-1", "above_valence_band_eV": null, "below_conduction_band_eV": null}], "formation_energy_with_fermi_level_at_valence_band_top_eV": {"0": null, "-1": 0.89}, "formation_energy_with_fermi_level_in_mid_gap_eV": 0.19, "growth_for_these_energies": {"favours_the_defect": "most", "chemical_potentials_from_elements_at_0_K_eV": {"Al": -2.58, "Si": -1.49}, "in_equilibrium_with": ["the phases into which the crystal would decompose, in its place", "solid SiSe₂ (structure by analogy)", "solid Ag₈SiSe₆ from Alexandria", "solid AgSe₂ (structure by analogy)", "solid AgAlSe₂ from the Materials Project"]}}, "structure": {"cell": {"a": 5.805, "c": 12.01}, "sites": [["Ag", "4d", 0, 0.5, 0.25], ["Cd", "2a", 0, 0, 0], ["Si", "2b", 0, 0, 0.5], ["Se", "8i", 0.2217, 0.2217, 0.3846]], "relaxed_in": "r²SCAN+rVV10", "starting_structure": "a calculated one, made by putting other elements into a structure from the Materials Project or the Crystallography Open Database and relaxing it with the learned potential PET-OMat"}, "ground_state": {"method": "r²SCAN+rVV10", "program": "our DFT code", "energy_above_hull_meV_per_atom": 30, "magnetic_order": "none"}, "notes_on_the_results": {"notes": ["Aligned by the mean electrostatic potential, HSE06's valence-band top lies 0.38 eV below r²SCAN+rVV10's, and its conduction-band bottom 0.26 eV above r²SCAN+rVV10's, whose gap is 0.76 eV with the supercell's settings. Unless it is said below, a deep level stays put while those edges move, so its depth changes by that edge's shift.", "The level (0/−1) is shallow: no deeper state of its hole was found by a search that began in PBEsol, and a hydrogen-like model with a calculated band mass of 0.77 free-electron masses binds it by roughly 0.1 eV. It isn't clear whether one of its orbitals shifts with a band edge from r²SCAN to HSE06, which leaves its acceptor level (between 0.10 and 0.40 eV above the valence-band top) unsettled.", "At a charge of −1, it has 4 Se at 2.37 Å, where Si had 4 Se at 2.29 Å.", "These energies put the crystal 30 meV per atom above its competing phases of other formulas, which is within the functional's error, so it is taken as level with them, which narrows the chemical potentials' range or fixes them.", "These numbers aren't settled, and are only for information. With the Fermi level at the valence-band top, the formation energy came out at 0.79 eV at a charge of 0. Counted from the valence-band top, the runs put the level (0/−1) at 0.10 eV.", "With the Fermi level at the valence-band top, the formation energy is 1.16 eV at a charge of +1. By these runs that charge is never stable, and in a larger cell the defect may not keep it.", "With the Fermi level less than 0.51 eV below the conduction-band bottom its energy is below zero, so it would form until it had pushed the Fermi level back."]}, "run_times": {"this_property": ["Our DFT code, r²SCAN single point, 2 runs (8 atoms): 8 s (200 k-points) and 9 s (75 k-points) on 4 vCPUs.", "Our DFT code, r²SCAN single point with band energies, 3 runs (8 atoms): from 7 s (5×5×5 k-mesh, bands at 4 k-points) to 16 s (147 k-points, bands at 71 k-points) on 4 vCPUs, summing to 34 s.", "Our DFT code, HSE06 single point with band energies (8 atoms, 75 k-points, bands at 2 k-points): 79 s on 16 vCPUs (Intel Xeon).", "Our DFT code, r²SCAN DFPT Γ-point phonons, permittivity and Born charges with their ground state (8 atoms, 147 k-points, 8×8×8 k-mesh for the density and further k-points of its own for the field's response): 8.8 min on 4 vCPUs (Intel Xeon Platinum 8259CL).", "pydefect, finite-size charge corrections, 9 runs: 2 to 3 s each on 4 vCPUs (Intel Xeon), summing to 21 s.", "Its runs, timed or not, include those on the perfect crystal, and any on an element, but not those behind its hull of competing phases."]}}